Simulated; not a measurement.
{"fragment": "SiH2I2", "formula": "SiH2I2", "covered_by": "Br*, 10 in the cell, or 7.4 a nm²", "face": "Mo₃Si(110)", "about": "Part of a network of reactions for the thermal atomic layer deposition of Mo3Si on itself. The slab was cut from the crystal at rev-vdW-DF2's lattice (a = 4.891 Å), and is 6.7 Å thick, with its lowest 44% of atoms held and Si outermost. In rev-vdW-DF2 it had the lowest surface energy of 15 endings of 5 low-index faces that aren't polar, each in its smallest cell, at chemical potentials midway between those of the film's equilibria with its two neighbouring solids. In rev-vdW-DF2's tests of this slab with Cl, CO and an adatom, a finer k-mesh than the energies' moved an energy of adsorption by up to 0.008 eV (0.5%), a wider cell (where the site was the same) by 0.005 eV (0.3%), and more held layers by 0.05 eV (3.1%), where the percentages are of those energies' mean size.", "method": "Plane-wave PAW DFT in our DFT code. rev-vdW-DF2 made the structures and vibrations, from starts that learned potentials proposed, and r²SCAN+rVV10, optB88-vdW and RPBE are single points on those structures. optB88-vdW is close kin to rev-vdW-DF2, so their agreement shows little. RPBE has no dispersion, so it binds large fragments too weakly, to the slab and to each other. A star marks what is adsorbed. Energies are electronic, with no zero-point energy unless they say so. PET-MAD ran with D3 dispersion. The slab is Mo48Si24, with its lowest 32 atoms held, in a cell of 1.35 nm² by 27.5 Å, with a dipole correction. Its k-mesh is 2×2 shifted for structures and 3×3 shifted for energies, which are extrapolated from a Gaussian smearing of 0.2 eV. Each energy had a search for lower electronic states. rev-vdW-DF2's also tested for a magnet, and the other methods have spin only where it found one. In a bond or a structure the slab's atoms are marked (s) and the layer's (l), and z is from the slab's highest atom under the layer alone. Atoms count as bonded within 1.22 times the sum of their covalent radii plus 0.1 Å, and hollows of different stacking aren't told apart. Wavenumbers are with the slab held still, so by the reduced mass the stretch of a bond to one of its atoms is too low, by up to about half where that atom is much the lighter. The layer is held still too, so the stretch of a heavy atom's bond to one of its light atoms can be several times too low. The layer's copies are spectators, and whatever the equation names is added to them. Every structure has that same count, which stay whole on the slab but are arranged anew, and its energy is taken against the layer alone, as its own search arranged it, which needn't be the lowest way. What is added can squeeze the spectators into the rest of a small cell, which can cost more than on a wide face at this coverage. Only a metal atom that is added, bare or in a complex, may bond to spectators, and not if one of its ligands is their like. Any other bond to one counts as another species, and so as another step. Whether such a layer would form, or last at a process's temperature, isn't tested here.", "the_layer_alone_in_rev-vdW-DF2": {"copies_by_their_bonds": {"Br to 1 Mo and 1 Si": 6, "Br to 1 Mo": 2, "Br to 1 Si": 2}}, "known_errors": ["Against 9 binding energies of H, O and small molecules on Ru, Rh and Ir, derived from measurements, the mean absolute error was 0.33 eV (29% of the mean size) in rev-vdW-DF2, 0.49 (43%) in r²SCAN+rVV10, 0.33 (29%) in optB88-vdW and 0.29 (25%) in RPBE. In rev-vdW-DF2, all of them were too strong. RPBE's error is mostly that of NH₃ and two alkanes, which it binds too weakly or not at all. In rev-vdW-DF2, 7 differences between them of over 0.2 eV (0.61 on average) were 25% off, and 100% had the right sign. So rev-vdW-DF2 missed our pass mark (0.2 eV and 25%, with differences under 50% off and 85% right in sign). Trends between faces are barely tested. No measured case had a halogen, a precursor or a large ligand, or was on Mo or a compound.", "That check is of clean faces. Among spectators only two values were checked, water's binding among O on Ru and CO's barrier to burning among O on Rh (with 0.44 of a layer, against the measured 0.5), and the mean absolute error was 0.18 eV (20% of the mean size) in rev-vdW-DF2, 0.33 (37%) in r²SCAN+rVV10, 0.18 (21%) in optB88-vdW and 0.27 (30%) in RPBE. These are too few for a pass.", "A lower arrangement may exist. A fragment that is no step's reactant has seldom had such a start.", "Of 161 random states and tops on covered faces, a search twice as long from another seed found one lower by over 0.1 eV for 29 (18%), by 1.12 eV at most, and only a higher one for 25. It found one for 1 of the 2 that had none.", "In 14 random cases with no spin in the narrower cells, VASP's r²SCAN+rVV10 gave the saddles' heights over their two ends within 0.008 eV of this program's on average (1.0% of their mean size), and 0.04 eV at worst."], "search": "The learned potential PET-MAD relaxed 56 starts, and then 48 changes to the lowest. The starts brought the free molecule down onto the layer or into a hole in it, or took its poses from the clean face, so a lower form may lie behind a barrier. Some were set aside, as it broke up (3 starts); it bonded to a spectator (2 starts). Another learned potential relaxed the lowest again. DFT relaxed 5 of the proposed structures.", "reaction": "SiH2I2(g) → SiH2I2*", "its_energy_eV": {"covered": {"rev-vdW-DF2": -0.41, "r²SCAN+rVV10": -0.45, "optB88-vdW": -0.54, "RPBE": 0.29, "range": "0.83 eV, 196% of their mean size (0.13 eV without RPBE)", "signs": "differ, but only by RPBE's"}, "clean": {"rev-vdW-DF2": -1.87, "r²SCAN+rVV10": -1.96, "optB88-vdW": -1.75, "RPBE": -0.91}}, "rise_from_the_clean_face_eV": {"rev-vdW-DF2": 1.47, "r²SCAN+rVV10": 1.52, "optB88-vdW": 1.2, "RPBE": 1.2, "range": "0.32 eV, 24% of their mean size (0.32 eV without RPBE)", "signs": "agree"}, "in_rev-vdW-DF2": {"bonded": "it lies clear of the slab", "bonded_on_the_clean_face": "Si to 2 Mo and 2 Si; H to 1 Mo (×2)", "bonds_to_the_slab_Å": "none, and the nearest contact is 3.54 Å", "own_bonds_Å": {"I1–Si2": 2.46, "Si2–H3": 1.48, "Si2–H4": 1.49, "Si2–I5": 2.45}, "bader_charge_e": 0.01, "bader_charges_e": {"I1": -0.51, "Si2": 2.27, "H3": -0.63, "H4": -0.62, "I5": -0.51}, "work_function_eV": {"the_layer_alone": 5.41, "with_it": 5.5}, "wavenumbers_cm-1": "8 14 19 25 28 81 111 310 374 512 651 756 879 2174 2204", "to_the_nearest_spectators_Å": ["H3–Br(l) 2.92", "Si2–Br(l) 3.65", "Si2–Br(l) 3.78"], "structure_Å": "I1 0.00 0.00 5.18; Si2 -1.56 -1.69 4.31; H3 -1.27 -1.86 2.87; H4 -2.95 -1.22 4.57; I5 -1.25 -3.86 5.41; Br(l) 1.41 -1.90 1.73; Br(l) -3.88 -3.13 1.89; Br(l) -2.78 0.79 1.72"}, "notes": ["SiH2I2* is bound differently on the clean face (Si to 2 Mo and 2 Si; H to 1 Mo (×2)), so the two faces' values are of unlike states."], "doubts": ["Some of these results are doubtful; see the notes after them."], "notes_on_the_results": {"doubts": ["In rev-vdW-DF2 2 of 5 starts of SiH2I2* on the clean face didn't stay as they were. The lowest of those became SiHI2* + H*, 0.04 eV below the given state, which may be short-lived.", "On PET-MAD 36 of 112 starts of SiH2I2* on the clean face broke up, so it may split as it lands. Its state is only the lowest that stayed whole."]}, "run_times": ["a search for a fragment's layers with the learned potential PET-MAD (92 atoms): 2,892 s on 16 vCPUs (AMD EPYC).", "anneals by molecular dynamics, and relaxations with a learned potential, and not DFT (82 atoms): 86 s on one shared H100.", "relaxations with a learned potential, and not DFT, 2 runs (82 to 87 atoms): 2 s each on one shared H100.", "rev-vdW-DF2 relaxation of a slab in our DFT code, 9 runs (82 to 87 atoms): 75 to 571 s each on 16 vCPUs (AMD EPYC, Intel Xeon).", "rev-vdW-DF2 single point on a slab in our DFT code, with a search for lower electronic states, 7 runs (82 to 87 atoms): 21 to 675 s each on 16 vCPUs (AMD EPYC, Intel Xeon).", "a search for a fragment's poses with the learned potential PET-MAD (77 atoms): 943 s on 16 vCPUs (AMD EPYC).", "a search for a fragment's poses among spectators with the learned potential PET-MAD (87 atoms): 676 s on 16 vCPUs (Intel Xeon).", "r²SCAN+rVV10 single point on a slab in our DFT code, with a search for lower electronic states, 4 runs (82 to 87 atoms): 125 to 325 s each on 16 vCPUs (AMD EPYC, Intel Xeon).", "optB88-vdW single point on a slab in our DFT code, with a search for lower electronic states, 4 runs (82 to 87 atoms): 44 to 257 s each on 16 vCPUs (AMD EPYC, Intel Xeon).", "RPBE single point on a slab in our DFT code, with a search for lower electronic states, 4 runs (82 to 87 atoms): 36 to 86 s each on 16 vCPUs (AMD EPYC, Intel Xeon).", "rev-vdW-DF2 force constants of an adsorbate by finite differences in our DFT code (87 atoms): 453 s on 16 vCPUs (AMD EPYC).", "rev-vdW-DF2 relaxation with a molecule's height held in our DFT code, with the learned potential PET-MAD choosing the steps (87 atoms): 625 s on 16 vCPUs (Intel Xeon)."]}